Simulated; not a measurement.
{"formula": "Hf2TeS6", "space_group": "C2/m", "property": "lattice thermal conductivity", "of": {"temperature_K": 300}, "method": {"name": "the phonons' Boltzmann equation with three-phonon, four-phonon and isotope scattering, and wave-like tunnelling between branches, on forces from r²SCAN+rVV10", "program": "The DFT code, phono3py 4.13 and FourPhonon 1.3, with our own scripts for the force constants", "known_error": "In our test of r²SCAN+rVV10 near 300 K on 14 crystals of layers or chains, and none of molecules, it was typically a factor of 1.4 from the measured value, and mostly too high."}, "notes": ["The crystal is taken as perfectly ordered, and any mixing of its elements on one kind of site, as in a solid solution, would usually lower the conductivity, and greatly if their masses differ widely.", "The conductivity is a mean over directions, for the perfect lattice as it is at 0 K, whether or not that survives to this temperature.", "The force constants were fitted to the forces in 158 randomly displaced supercells, with Born charges found by perturbation theory with r²SCAN.", "Across weak bonds the value is the least sure: in three layered crystals, other random supercells moved it by 11 to 24%, and the ratio of the best direction to the worst by up to 37%.", "The strongest bonds set the cubic forces' share, which says little of a loosely held atom.", "The carriers' medians are weighted by the heat that each mode carries, and that of the free path needn't be the product of the other two. These medians follow whichever modes still carry the heat, so more scattering can raise them.", "The carriers' speed along a direction is only its part that way, and the figures that name no direction are of the mean.", "Branches are counted from the lowest at each wavevector.", "The phonons' mesh has 918 wavevectors, and a listed mode's share of the heat is that of all its equivalent wavevectors together. The modes nearest Γ also stand for the longer waves that the mesh misses, so their shares, and those of the lowest frequencies, depend on the mesh. The four-phonon rates are sampled at random, so the lifetime and share of a mode that is scattered mostly that way can be far off.", "Tunnelling between branches is in the conductivity, and is left out of the shares of the heat and of the medians.", "Wavevectors q are in the reciprocal axes of the conventional cell.", "The values leave out spin–orbit coupling.", "The remaining notes are on the crystal's structure and ground state.", "The gap in r²SCAN+rVV10 is typically 20 to 30% too narrow, by our tests."], "caution": "Some of these results are doubtful; see the notes after them.", "values": {"conductivity_W_per_m_K": 4.1, "conductivity_by_axis_W_per_m_K": {"a": 3.3, "b": 5.5, "c": 2.5}, "principal_conductivities_W_per_m_K": [1.1, 5.5, 5.6], "isotopically_pure_conductivity_W_per_m_K": 4.1, "conductivity_in_100_nm_grains_W_per_m_K": 2.6, "conductivity_by_axis_within_one_100_nm_grain_W_per_m_K": {"a": 1.8, "b": 4.0, "c": 1.5}, "frequency_below_which_heat_is_carried_in_100_nm_grains_cm-1": {"50%": 48, "90%": 125}, "percent_of_heat_by_the_lowest_three_branches_in_100_nm_grains": 50, "lattice_thermal_diffusivity_mm2_per_s": 2.5, "isochoric_heat_capacity_MJ_per_m3_K": 1.6, "heat_carriers": {"median_free_path_nm": 43, "median_speed_km_per_s": 2.7, "median_lifetime_ps": 18, "percent_of_heat_capacity_that_carries_half_the_heat": 1.0}, "heat_carriers_along_the_best_direction": {"median_speed_km_per_s": 2.7, "median_lifetime_ps": 24, "percent_of_heat_capacity_that_carries_half_the_heat": 0.33}, "heat_carriers_along_the_worst_direction": {"median_speed_km_per_s": 1.7, "median_lifetime_ps": 38, "percent_of_heat_capacity_that_carries_half_the_heat": 0.12}, "frequency_below_which_heat_is_carried_cm-1": {"50%": 33, "90%": 111}, "percent_of_heat_by_frequency_cm-1": {"0 to 20": 22, "20 to 40": 37, "40 to 60": 13, "60 to 80": 8, "80 to 100": 8, "100 to 120": 6, "120 to 140": 3, "over 140": 4}, "percent_of_heat_by_branch": {"1": 23, "2": 27, "3": 15, "4": 3, "5": 6, "6": 9, "7 to 27": 18}, "modes_that_carry_the_most_heat": [{"branch": 2, "at": "q = (1/3, 0, −1/9)", "equivalent_wavevectors": 2, "frequency_cm-1": 12, "speed_km_per_s": 3.3, "lifetime_ps": 150, "percent_of_heat": 3.8}, {"branch": 3, "at": "q = (0, 0, 1/9)", "equivalent_wavevectors": 2, "frequency_cm-1": 20, "speed_km_per_s": 4.9, "lifetime_ps": 72, "percent_of_heat": 2.9}, {"branch": 2, "at": "q = (0, 1/17, 0)", "equivalent_wavevectors": 2, "frequency_cm-1": 17, "speed_km_per_s": 3.0, "lifetime_ps": 150, "percent_of_heat": 2.6}, {"branch": 2, "at": "q = (0, 0, 1/9)", "equivalent_wavevectors": 2, "frequency_cm-1": 12, "speed_km_per_s": 2.8, "lifetime_ps": 150, "percent_of_heat": 2.1}, {"branch": 3, "at": "q = (1/3, 0, 0)", "equivalent_wavevectors": 2, "frequency_cm-1": 29, "speed_km_per_s": 4.9, "lifetime_ps": 32, "percent_of_heat": 1.9}, {"branch": 2, "at": "q = (0, 1/17, 1/9)", "equivalent_wavevectors": 4, "frequency_cm-1": 21, "speed_km_per_s": 2.9, "lifetime_ps": 64, "percent_of_heat": 1.8}, {"branch": 2, "at": "q = (1/3, 1/17, −1/9)", "equivalent_wavevectors": 4, "frequency_cm-1": 19, "speed_km_per_s": 2.7, "lifetime_ps": 62, "percent_of_heat": 1.6}, {"branch": 3, "at": "q = (1/3, 1/17, −1/9)", "equivalent_wavevectors": 4, "frequency_cm-1": 30, "speed_km_per_s": 4.5, "lifetime_ps": 20, "percent_of_heat": 1.4}], "heat_capacity_weighted_anharmonic_linewidth_percent_of_frequency": 5.5, "cubic_forces_at_classical_thermal_displacements_percent_of_harmonic": 17, "four_phonon_percent_of_heat_carrying_phonons_scattering": 15, "tunnelling_percent_of_conductivity": 6}, "structure": {"cell": {"a": 16.123, "b": 3.676, "c": 7.354, "beta": 102.36}, "sites": [["Hf", "4i", 0.3307, 0, 0.6625], ["Te", "2a", 0, 0, 0], ["S", "4i", 0.1673, 0, 0.0951], ["S", "4i", 0.1698, 0, 0.5785], ["S", "4i", 0.4932, 0, 0.7389]], "relaxed_in": "r²SCAN+rVV10", "starting_structure": "a calculated one from the Alexandria database"}, "ground_state": {"method": "r²SCAN+rVV10", "program": "dft", "energy_above_hull_meV_per_atom": 71, "magnetic_order": "none"}, "notes_on_the_results": {"notes": ["The direction of the lowest principal value lies 34° from c.", "The conductivity would be 22% higher without four-phonon scattering, and 2% lower in the relaxation-time approximation.", "Our own correction for the longest sound waves, which phono3py's mesh samples poorly, gives 12% of the conductivity.", "The grains' walls are taken to scatter every phonon. The conductivity in grains includes 0.23 W/(m K) of tunnelling, which was calculated again with the walls' scattering added to the modes' widths. The values by axis within one grain include tunnelling.", "Tunnelling isn't calculated again for the mean values without four-phonon scattering and with one isotope of each element, but is held at 0.23 W/(m K).", "By the fitted force constants, the lowest optical mode at Γ is 44 cm⁻¹, moving the atoms mostly along b, with 79% of its kinetic energy on Te and 18% on Hf; and the lowest mode of the waves that double the cell, at q = (1, 0, 1/2), is 17 cm⁻¹, moving the atoms mostly along b, with 55% of its kinetic energy on Hf, 26% on S and 20% on Te. Under 40 cm⁻¹ the fit can be off by tens of cm⁻¹, and can hide a weak instability. A mode can be low because its atoms are heavy, so these shares needn't show which atom is held most loosely.", "At 300 K its phonons are strongly damped. Heat then also shifts their frequencies, which is left out, and can change the value by a third or more.", "A separate calculation of its harmonic spectrum, by frozen waves, found no imaginary mode at its own wavevectors."]}, "run_times": {"this_property": ["Drawing of randomly displaced supercells: 1 s on 4 vCPUs (Intel Xeon).", "r²SCAN+rVV10 single point, 134 runs: from 7 s (27 atoms, 12 k-points) to 25 s (45 atoms, 18 k-points) on 16 vCPUs (AMD EPYC), summing to 27 min.", "r²SCAN+rVV10 single point, 28 runs (27 atoms): from 16 s (2×2×2 k-mesh) to 26 s (10 k-points) on 4 vCPUs (AMD EPYC), summing to 9.1 min.", "r²SCAN DFPT permittivity and Born charges with their ground state (9 atoms, 80 k-points, further k-points of its own for the field's response): 30 s on 16 vCPUs (AMD EPYC).", "phono3py and FourPhonon, phonon Boltzmann transport with three-phonon scattering and randomly sampled four-phonon processes, after a fit of force constants to given forces (9 atoms, 918 three-phonon q-points): 4.6 min on 16 vCPUs (AMD EPYC).", "Together these used 9.3 vCPU-hours."]}}